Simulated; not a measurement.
{"formula": "Y6MgCu2", "space_group": "Immm", "property": "relaxed structure and formation energy", "method": {"name": "r²SCAN", "program": "dft", "known_error": "On alloys and other crystals with few anions or none in our tests, it missed measured formation enthalpies by 0.05 eV per atom and volumes by 1.5% on average. Its competing phases and elements may have used any of our builds. Put on one zero, their energies agreed within 0.13 meV per atom in nine of ten, but about one magnetic run in fifty ended in another state."}, "notes": ["A learned potential took the relaxation's first steps, and DFT finished it. No distortion of lower symmetry was looked for, except any that an order of spins or orbitals brings, so the crystal may be unstable against one.", "The hull is built from a list of measured and predicted phases of these elements, in the same method. Most of those were relaxed by a learned potential and then loosely by DFT, which in a few left the potential's cell as it was.", "In our tests the cohesive energies of 22 transition metals missed by 0.4 eV per atom on average, and a compound carries its elements' errors in proportion.", "The states at the Fermi level are averaged over about 0.1 eV.", "A label such as Y1 counts that element's sites, in the structure's order.", "The formation energy is relative to hcp Y (ferromagnetic in r²SCAN, unlike the real metal; the moments lower that metal by about 40 meV per Y atom), hcp Mg and fcc Cu.", "Our list of phases has no other structure of this formula, so none was compared."], "caution": "Some of these results are doubtful; see the notes after them.", "structure": {"cell": {"a": 9.522, "b": 9.875, "c": 10.33}, "sites": [["Y", "8l", 0, 0.1989, 0.2353], ["Y", "8m", 0.3048, 0, 0.3212], ["Y", "8n", 0.2886, 0.1836, 0], ["Mg", "2a", 0, 0, 0], ["Mg", "2c", 0.5, 0.5, 0], ["Cu", "4g", 0, 0.3516, 0], ["Cu", "4j", 0.5, 0, 0.119]], "relaxed_in": "r²SCAN", "before_relaxation": {"source": "a calculated one from the Alexandria database", "space_group": "Immm", "cell": {"a": 9.533, "b": 9.809, "c": 10.351}, "sites": [["Y", "8l", 0, 0.1966, 0.2389], ["Y", "8m", 0.304, 0, 0.3199], ["Y", "8n", 0.2841, 0.1844, 0], ["Mg", "2a", 0, 0, 0], ["Mg", "2c", 0.5, 0.5, 0], ["Cu", "4g", 0, 0.3481, 0], ["Cu", "4j", 0.5, 0, 0.1183]]}}, "values": {"formation_energy_eV_per_atom": -0.11, "energy_above_hull_meV_per_atom": 23, "cohesive_energy_eV_per_atom": 3.91, "band_gap_eV": 0.0, "states_at_fermi_level_per_eV_per_atom": 0.84, "unenhanced_sommerfeld_coefficient_mJ_per_K2_per_mol_of_atoms": 1.99, "density_g_per_cm3": 4.68, "volume_Å3_per_atom": 26.98, "magnetic_order": "ferromagnetic", "kind_of_order_is_decided_in_this_method": false, "net_moment_μB_per_formula_unit": 0.64, "dimensions_of_bonding": 3, "is_polar": false, "nearest_neighbours_Å": {"Cu–Cu": 2.46, "Y–Cu": 2.8, "Y–Mg": 3.12}, "neighbours": {"Y1": "2 Cu at 2.86 and 3.33 Å, 2 Mg at 3.12 and 3.37 Å and 8 Y at 3.55 to 3.67 Å", "Y2": "3 Cu (1 at 2.80 and 2 at 3.00 Å), 1 Mg at 3.44 Å and 10 Y at 3.55 to 3.78 Å", "Y3": "3 Cu (2 at 2.98 and 1 at 3.21 Å), 2 Mg at 3.29 and 3.72 Å and 9 Y at 3.59 to 3.78 Å", "Mg1": "8 Y (4 at 3.12 and 4 at 3.29 Å) and 2 Cu at 3.47 Å", "Mg2": "12 Y (4 at 3.37, 4 at 3.44 and 4 at 3.72 Å) [icosahedron]", "Cu1": "8 Y (2 at 2.86, 4 at 3.00 and 2 at 3.21 Å), 1 Cu at 2.93 Å and 1 Mg at 3.47 Å", "Cu2": "1 Cu at 2.46 Å and 8 Y (2 at 2.80, 4 at 2.98 and 2 at 3.33 Å)"}, "lowest_mixture_of_other_formulas": [{"formula": "YCu", "space_group": "Pnma", "share_of_atoms": 0.444, "formation_energy_eV_per_atom": -0.242, "structure_is_from": "the Materials Project"}, {"formula": "Y", "share_of_atoms": 0.333}, {"formula": "YMg", "space_group": "Pm-3m", "share_of_atoms": 0.222, "formation_energy_eV_per_atom": -0.112, "structure_is_by_analogy": true}], "energy_above_that_mixture_meV_per_atom": 23}, "notes_on_the_results": {"notes": ["The relaxed crystal is itself among the listed phases, one from Alexandria.", "The magnetic order is undecided, since the lowest states are too close to rank with confidence. DFT often gives a metal weak moments that the real one lacks, so this one's may not be real."]}, "run_times": {"relaxation_and_ground_state": ["The learned potential PET-MAD, first guess at the structure, which DFT may not use (18 atoms): 10 s on 4 vCPUs (AMD EPYC).", "r²SCAN single point, 2 runs (18 atoms): 26 s (96 k-points, light settings) and 34 s (3×3×3 k-mesh, spin-polarised) on 4 vCPUs.", "r²SCAN single point, 9 runs (18 atoms): from 15 s (192 k-points) to 66 s (96 k-points, spin-polarised, light settings) on 16 vCPUs, summing to 5.0 min.", "r²SCAN relaxation (18 atoms, 96 k-points, spin-polarised, 6 steps): 37 s on 16 vCPUs (AMD EPYC).", "r²SCAN single point with band energies (18 atoms, 192 k-points, bands at 107 k-points, spin-polarised): 62 s on 16 vCPUs (AMD EPYC).", "Together these used 1.9 vCPU-hours."]}}